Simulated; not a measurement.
{"step": "O–H + H on an anion → bare O + H₂, in a cell of charge +1", "site": "a dangling bond on O, backed by one Si", "place": "5.3 Å into the amorphous SiO₂ from interface 1, Si(001) under SiO₂", "stack": "SiO₂ on Si(001) (model 3)", "series": ["the step X–H + H on an anion → bare X + H₂, in a cell of charge +1 (X is the site's own atom), at the dangling bonds in a stack of SiO₂ on Si(001) (model 3)", "X–H + H on an anion → bare X + H₂, in a cell of charge +1 (X is the site's own atom), at the dangling bond that H115 leaves in a stack of SiO₂ on Si(001) (model 3), and in stacks of the same bonding, by the channel's share of Ge"], "model": "The clean cell has 208 atoms and is 10.9 × 10.9 Å in the plane. It repeats 18 Å of Si and 12 Å of amorphous SiO₂, with no vacuum. In the plane the Si has r²SCAN's lattice constant (a = 5.444 Å). The film is one small, fully bonded network of about 2.2 g/cm³, which stands in for the glass. The channel's atoms with one, two and three bonds to O number 2, 5 and 2 at interface 1, and 2, 5 and 0 at interface 2. The cell is one of 48 networks that were annealed by switching bonds under a model of springs, with six H atoms on chosen sorts of site. The learned potential PET-MAD relaxed the lowest, and r²SCAN chose among eight for a low energy, a clean gap, a small field in the channel and a usual density. The cell was aged until 47 anneals and pushes with PET-MAD proposed nothing that r²SCAN put 0.01 eV lower. r²SCAN then relaxed its atoms and its period. A real interface has many local structures, and this is only one. The disorder of so small a cell leaves a built-in field of about 0.5 V/nm in the film, in HSE06, which shifts its levels with depth.", "method": "Plane-wave PAW DFT in our DFT code, with waves that fade out about a cutoff of 510 eV and end at 561, the one k-point (¼, ¼, ¼) and 0.01 eV of Gaussian smearing. A model of springs sketched routes for this step, with its possible partners and the sides from which they meet. A learned potential followed those, and proposed 2 routes. The meta-GGA r²SCAN took a single point at each one's top, and relaxed the ends of each, with all atoms free in a fixed lattice. It ran a climbing-image nudged elastic band of five inner images on 1 of them. The values in the screened hybrid HSE06 and the double range-separated hybrid HISS are single points on r²SCAN's structures. A charge's periodic images are removed by this study's own solution of Komsa and Pasquarello's model for layered dielectrics. A band edge is the bulk's in the same functional, lined up by the potential in its layer. Every functional's start, top and end were solved with a search for lower electronic states. This is one step at one site of one model, and another mechanism can be lower. The energies have no vibrations, tunnelling or temperature.", "known_errors": "Against 10 measured activation energies of H₂'s reaction with dangling bonds and of the H's loss, with zero-point terms, HSE06 was 0.35 eV off on average (16% of their size). That missed our marks, but beat predicting no change between like cases. The others' mean misses were: HISS 0.36 eV (17%), r²SCAN 0.39 eV (18%). At the Si and Ge of a channel, its barriers counted from H₂ in the gas were on average 0.33 eV too low (21%), and its energies to free an H atom 0.48 eV too high (18%). Some of the measured barriers count from H₂ dissolved in the oxide, which could move that first error by 0.1 eV (6%) either way. Those are all in Si, SiGe, SiC or SiO₂, and no other material's, passivant's or step's energy was checked. This stack's HSE06 barrier for holes from Si into amorphous SiO₂, as a mean over its interfaces, is 0.69 eV (15%) under the median of 4 laboratories' measurements. This stack's HSE06 barrier for electrons from the valence edge of Si into amorphous SiO₂, as a mean over its interfaces, is 0.55 eV (13%) under the median of 2 laboratories' measurements. In 162 cases drawn at random, a wider search from another seed found a top over 0.1 eV lower in r²SCAN for 11, by up to 1.05 eV (65% of its barrier). In 124 cases, VASP's r²SCAN barrier on the same structures differed by 0.01 eV on average (0.9%).", "notes": ["The hybrids' values are single points on r²SCAN's path.", "In HSE06, HISS and r²SCAN the top has a hole in the stack's own bands, or on atoms further from the site. Its energy then may depend on this thin cell, so no barrier or reaction energy uses it.", "In HSE06 and r²SCAN the end has two holes in the stack's own bands, or on atoms further from the site. Its energy then may depend on this thin cell, so no barrier or reaction energy uses it.", "In HISS the end has a hole in the stack's own bands, or on atoms further from the site. Its energy then may depend on this thin cell, so no barrier or reaction energy uses it."], "conventions": "The reaction energy is the end's less the start's. Each is this route's own local minimum, with the reactants or the products side by side, and their lowest form can lie well under it. Atoms keep their numbers in the clean stack, but for added ones and the site's own H, which follow those, and z runs across the layers. Each near atom is given in one periodic image, so a bond may cross the cell's edge. An IAO charge is an atom's charge in our DFT code's intrinsic atomic orbitals. This thin cell's gap is wider than the bulk's, so it can hold a carrier on atoms that it would leave in a thick layer.", "bonds_in_r²SCAN": {"broken": ["O114–H209", "O114–H210"], "formed": ["H209–H210"]}, "paths": {"r²SCAN": {"note": "These energies are of the electronic state that the band followed. With the atoms unmoved, the search for lower states lowered the top by 1.13 eV. Only the start, top and end were searched.", "distance_along_it_angstrom": [0.0, 0.99, 1.9, 2.96, 4.0, 5.83, 7.18], "uncorrected_energy_eV": [0.0], "lengths_angstrom": {"O114–H209": [0.97, 0.97, 1.43, 2.71, 2.89, 2.19, 3.04], "O114–H210": [1.05, 1.04, 0.99, 0.96, 0.97, 1.09, 2.3], "O148–H210": [1.46, 1.51, 1.85, 1.96, 2.41, 3.18, 3.7], "H209–H210": [1.65, 1.63, 1.85, 2.47, 1.94, 1.1, 0.75]}}}, "hydrogen's_vibrations_in_r²SCAN": {"moving_atoms_with_all_others_held": ["H209", "H210"], "harmonic_modes_per_cm": {"start": [350, 825, 939, 1626, 2214, 3637], "top": ["58i", 239, 296, 360, 877, 3641], "end": [148, 186, 277, 453, 534, 4269]}, "zero_point_energy_to_add_eV": {"barrier": {"H": -0.259, "D": -0.183}, "reverse_barrier": {"H": -0.028, "D": -0.02}, "reaction_energy": {"H": -0.231, "D": -0.163}}}, "electrons_in_HSE06": {"gap of Si, eV": 1.13, "start": {"iao_charges": {"H209": 0.47, "H210": 0.41, "O114": -0.69, "O148": -0.89}}, "top": {"iao_charges": {"H209": 0.01, "H210": 0.4, "O114": -0.85, "O148": -0.92}, "hirshfeld_spins": {"H209": 0.82}}, "end": {"iao_charges": {"H209": -0.03, "H210": 0.02, "O114": -0.8, "O148": -0.91}, "hirshfeld_spins": {"O114": 0.41}}}, "ends_in_r²SCAN": {"start": [{"atom": "H209", "bonds_angstrom": {"O114": 0.968}}, {"atom": "H210", "bonds_angstrom": {"O114": 1.046}}, {"atom": "O114", "bonds_angstrom": {"H209": 0.968, "H210": 1.046, "Si124": 1.748}, "bond_angles_degrees": [110.1, 119.2, 127.1]}, {"atom": "O148", "bonds_angstrom": {"Si142": 1.654, "Si119": 1.664}, "bond_angles_degrees": [144.8]}], "end": [{"atom": "H209", "bonds_angstrom": {"H210": 0.75}}, {"atom": "H210", "bonds_angstrom": {"H209": 0.75}}, {"atom": "O114", "bonds_angstrom": {"Si124": 1.563}}, {"atom": "O148", "bonds_angstrom": {"Si142": 1.586, "Si119": 1.602}, "bond_angles_degrees": [157.5]}]}, "near_atoms_in_r²SCAN_angstrom": {"start": {"H210": [0.25, 0.23, 0.27], "O114": [-0.2, -0.28, -0.52], "O148": [0.84, 0.9, 1.43], "Si124": [-0.1, 0.11, -2.23], "H209": [-0.96, -0.79, -0.2], "O168": [1.57, 1.96, -0.7], "O162": [-1.13, -0.57, 2.27], "Si142": [0.13, 0.3, 2.8], "Si119": [2.06, 1.86, 0.83], "O166": [-0.33, 1.7, -2.35], "O157": [1.33, -0.36, -2.71], "Si126": [0.45, 2.84, -1.47], "O177": [-1.32, -0.76, -2.74], "O147": [-0.54, 3.43, -0.36], "O158": [3.32, -0.75, -1.04], "O180": [3.46, 1.09, 0.84], "O178": [1.23, -0.64, 3.5], "Si136": [-2.62, -1.03, 2.84], "O207": [-0.28, 1.54, 3.71], "O164": [2.13, 3.29, 1.53], "O150": [-3.44, -1.83, 1.7], "O149": [-3.98, -2.32, -0.75], "O181": [3.38, 0.91, 3.59], "O194": [-4.07, 2.53, 1.7], "O193": [5.1, 1.28, -1.19], "O182": [5.34, -0.71, 0.61]}, "top, those over 0.1 Å from the start": {"H210": [0.0, 0.0, 0.0], "O114": [-0.34, -0.48, -0.76], "H209": [-2.16, 1.12, 0.45], "O157": [1.37, -0.28, -2.82], "O177": [-1.21, -0.67, -3.16]}, "end, those over 0.1 Å from the start": {"H210": [-2.32, 0.45, -0.18], "O114": [-0.26, -0.43, -0.68], "O148": [0.86, 1.15, 1.58], "H209": [-3.0, 0.77, -0.09], "O157": [1.38, -0.29, -2.82], "O177": [-1.19, -0.66, -3.18], "O207": [-0.24, 1.43, 3.87], "O164": [2.26, 3.38, 1.42]}}, "other_routes_in_r²SCAN": ["Its start relaxed to quite another structure."], "run_times": ["r²SCAN relaxation in our DFT code (208 atoms): 37 s on 16 vCPUs (AMD EPYC).", "r²SCAN single point with a search for lower states in our DFT code, 5 runs (207 to 209 atoms): 67 to 375 s each on 16 vCPUs (AMD EPYC, Intel Xeon).", "sketches of the reaction's routes from a model of springs: 4 s on 2 vCPUs (AMD EPYC).", "searches for saddles and their ends with a learned potential, and not DFT (209 atoms): 129 s on one shared H100.", "r²SCAN single point in our DFT code, 2 runs (209 atoms): 49 to 53 s each on 16 vCPUs (AMD EPYC, Intel Xeon).", "r²SCAN relaxation of a reaction's end in our DFT code, 5 runs (207 to 209 atoms): 188 to 408 s each on 16 vCPUs (AMD EPYC, Intel Xeon).", "r²SCAN elastic band in our DFT code (209 atoms): 2,927 s on 16 vCPUs (Intel Xeon).", "HSE06 single point with a search for lower states in our DFT code, 4 runs (207 to 209 atoms): 934 to 3,633 s each on 16 vCPUs (AMD EPYC, AMD EPYC 9755, Intel Xeon).", "HSE06 single point with a search for lower states in our DFT code (208 atoms): 27 s on one H100.", "HISS single point with a search for lower states in our DFT code, 5 runs (207 to 209 atoms): 946 to 9,112 s each on 16 vCPUs (AMD EPYC, Intel Xeon, Intel Xeon 6975P-C).", "r²SCAN displacements of hydrogen in our DFT code, 3 runs (209 atoms): 259 to 452 s each on 16 vCPUs (AMD EPYC, AMD EPYC 9755, Intel Xeon)."]}